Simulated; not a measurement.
{"series": "Ions by the loss of Cp from MoCp(CO)ₙ, in the gas", "what_changes": "the number of CO ligands, n", "about": "These values are gathered from the members' own records, and the series may have further members that aren't given here. A pair of members is compared in the methods that have both. The methods disagree on it if two put it in opposite orders, each by more than any stated margin, and it's otherwise too close to tell if one is within that margin. Signs are counted likewise. A percentage is null where the mean size is within the margin. Agreement between methods doesn't show that they're right.", "quantities": [{"quantity": "the threshold at 0 K of dissociative attachment, with the electron on what is lost, in eV", "methods_and_checks": ["A threshold is the least energy that an electron has to bring for the parts at rest, with no barrier or resonance calculated, and a negative one means that the step gives out energy. Single points in PySCF, in a triple-zeta basis with diffuse functions (quadruple zeta for CCSD(T)), on ωB97X-D3(BJ) structures, with a shared spin–orbit shift and, unless the value is vertical, zero-point energy. A member may never have been made. Each ion has the lowest form that any start reached. Other isomers weren't searched for, and may lie lower. Thresholds of attachment aren't checked against measurements."], "members": [{"member": "e⁻ + MoCp → Mo + Cp⁻", "ωB97M-V": 0.59, "PBE0-D3(BJ)": 0.47, "r²SCAN-D4": 0.41, "B2GP-PLYP-D3(BJ)": 0.65, "CCSD(T)": 0.54}, {"member": "e⁻ + MoCp(CO) → Mo(CO) + Cp⁻", "note": "The sextet of MoCp(CO) lies too close to its doublet to be sure of its spin. In the reference determinant of B2GP-PLYP-D3(BJ), MoCp(CO) is a mixture of spins (⟨S²⟩ is 0.91, against 0.75 for a pure doublet), which makes B2GP-PLYP-D3(BJ) less sure.", "ωB97M-V": 2.35, "PBE0-D3(BJ)": 2.25, "r²SCAN-D4": 2.15, "B2GP-PLYP-D3(BJ)": 2.73, "CCSD(T)": 2.52}, {"member": "e⁻ + MoCp(CO)2 → Mo(CO)2 + Cp⁻", "note": "The singlet of Mo(CO)2 lies too close to its triplet to be sure of its spin.", "ωB97M-V": 2.7, "PBE0-D3(BJ)": 2.58, "r²SCAN-D4": 2.52, "B2GP-PLYP-D3(BJ)": 2.78}, {"member": "e⁻ + MoCp(CO)3 → Mo(CO)3 + Cp⁻", "ωB97M-V": 2.27, "PBE0-D3(BJ)": 2.09, "r²SCAN-D4": 2.0, "B2GP-PLYP-D3(BJ)": 2.21}], "agreement": {"margin": 0.05, "all methods": {"on_each_member's_sign": {"agree": 4, "disagree": 0}, "on_each_pair's_order": {"agree": 5, "disagree": 0, "too_close_to_tell": 1}}, "PBE0-D3(BJ) against ωB97M-V": {"on_each_member's_sign": {"agree": 4, "disagree": 0}, "on_each_pair's_order": {"agree": 6, "disagree": 0}, "mean_difference": -0.13, "mean_absolute_difference_as_percent_of_the_mean_size": 6.6, "mean_absolute_difference_in_changes_between_members_as_percent_of_their_mean_size": 3.7}, "r²SCAN-D4 against ωB97M-V": {"on_each_member's_sign": {"agree": 4, "disagree": 0}, "on_each_pair's_order": {"agree": 6, "disagree": 0}, "mean_difference": -0.208, "mean_absolute_difference_as_percent_of_the_mean_size": 10.5, "mean_absolute_difference_in_changes_between_members_as_percent_of_their_mean_size": 4.5}, "B2GP-PLYP-D3(BJ) against ωB97M-V": {"on_each_member's_sign": {"agree": 4, "disagree": 0}, "on_each_pair's_order": {"agree": 5, "disagree": 0, "too_close_to_tell": 1}, "mean_difference": 0.115, "mean_absolute_difference_as_percent_of_the_mean_size": 7.3, "mean_absolute_difference_in_changes_between_members_as_percent_of_their_mean_size": 20.9}, "CCSD(T) against ωB97M-V": {"on_each_member's_sign": {"agree": 2, "disagree": 0}, "on_each_pair's_order": {"agree": 1, "disagree": 0}, "mean_difference": 0.06, "mean_absolute_difference_as_percent_of_the_mean_size": 7.5, "mean_absolute_difference_in_changes_between_members_as_percent_of_their_mean_size": 12.5}}}, {"quantity": "the threshold at 0 K of dissociative ionisation, in eV", "methods_and_checks": ["A threshold is the least energy that an electron has to bring for the parts at rest, with no barrier or resonance calculated, and a negative one means that the step gives out energy. Single points in PySCF, in a triple-zeta basis with diffuse functions (quadruple zeta for CCSD(T)), on ωB97X-D3(BJ) structures, with a shared spin–orbit shift and, unless the value is vertical, zero-point energy. A member may never have been made. Each ion has the lowest form that any start reached. Other isomers weren't searched for, and may lie lower. The check that follows covers only the members that are marked as within it. On 16 measured thresholds of dissociative ionisation (of halomethanes, three hydrides and three carbonyls), ωB97M-V is off by a mean of 0.25 eV (2.1%), which passes the limit of 3% that was set beforehand, as do its trends."], "members": [{"member": "e⁻ + MoCp → Mo⁺ + Cp + 2 e⁻", "ωB97M-V": 9.29, "PBE0-D3(BJ)": 9.4, "r²SCAN-D4": 9.57, "B2GP-PLYP-D3(BJ)": 9.45, "CCSD(T)": 9.44}, {"member": "e⁻ + MoCp(CO) → Mo(CO)⁺ + Cp + 2 e⁻", "note": "CCSD(T) is unsure, since its triples move it by 0.97 eV for this value. The sextet of MoCp(CO) lies too close to its doublet to be sure of its spin. Its own record has more doubts.", "ωB97M-V": 10.26, "PBE0-D3(BJ)": 10.44, "r²SCAN-D4": 10.48, "B2GP-PLYP-D3(BJ)": 10.78, "CCSD(T)": 10.61}, {"member": "e⁻ + MoCp(CO)2 → Mo(CO)2⁺ + Cp + 2 e⁻", "ωB97M-V": 11.1, "PBE0-D3(BJ)": 11.39, "r²SCAN-D4": 11.53, "B2GP-PLYP-D3(BJ)": 11.74}, {"member": "e⁻ + MoCp(CO)3 → Mo(CO)3⁺ + Cp + 2 e⁻", "ωB97M-V": 11.76, "PBE0-D3(BJ)": 11.9, "r²SCAN-D4": 11.9, "B2GP-PLYP-D3(BJ)": 12.3}], "agreement": {"margin": 0.05, "all methods": {"on_each_member's_sign": {"agree": 4, "disagree": 0}, "on_each_pair's_order": {"agree": 6, "disagree": 0}}, "PBE0-D3(BJ) against ωB97M-V": {"on_each_member's_sign": {"agree": 4, "disagree": 0}, "on_each_pair's_order": {"agree": 6, "disagree": 0}, "mean_difference": 0.18, "mean_absolute_difference_as_percent_of_the_mean_size": 1.7, "mean_absolute_difference_in_changes_between_members_as_percent_of_their_mean_size": 7.0}, "r²SCAN-D4 against ωB97M-V": {"on_each_member's_sign": {"agree": 4, "disagree": 0}, "on_each_pair's_order": {"agree": 6, "disagree": 0}, "mean_difference": 0.268, "mean_absolute_difference_as_percent_of_the_mean_size": 2.5, "mean_absolute_difference_in_changes_between_members_as_percent_of_their_mean_size": 11.3}, "B2GP-PLYP-D3(BJ) against ωB97M-V": {"on_each_member's_sign": {"agree": 4, "disagree": 0}, "on_each_pair's_order": {"agree": 6, "disagree": 0}, "mean_difference": 0.465, "mean_absolute_difference_as_percent_of_the_mean_size": 4.4, "mean_absolute_difference_in_changes_between_members_as_percent_of_their_mean_size": 17.7}, "CCSD(T) against ωB97M-V": {"on_each_member's_sign": {"agree": 2, "disagree": 0}, "on_each_pair's_order": {"agree": 1, "disagree": 0}, "mean_difference": 0.25, "mean_absolute_difference_as_percent_of_the_mean_size": 2.6, "mean_absolute_difference_in_changes_between_members_as_percent_of_their_mean_size": 20.6}}}, {"quantity": "the threshold at 0 K of dissociative attachment, with the electron on what remains, in eV", "methods_and_checks": ["A threshold is the least energy that an electron has to bring for the parts at rest, with no barrier or resonance calculated, and a negative one means that the step gives out energy. Single points in PySCF, in a triple-zeta basis with diffuse functions (quadruple zeta for CCSD(T)), on ωB97X-D3(BJ) structures, with a shared spin–orbit shift and, unless the value is vertical, zero-point energy. A member may never have been made. Each ion has the lowest form that any start reached. Other isomers weren't searched for, and may lie lower. Thresholds of attachment aren't checked against measurements."], "members": [{"member": "e⁻ + MoCp → Mo⁻ + Cp", "ωB97M-V": 1.76, "PBE0-D3(BJ)": 1.86, "r²SCAN-D4": 1.77, "B2GP-PLYP-D3(BJ)": 1.92, "CCSD(T)": 1.66}, {"member": "e⁻ + MoCp(CO) → Mo(CO)⁻ + Cp", "note": "The methods disagree on the spin of Mo(CO)⁻: the doublet is lower in B2GP-PLYP-D3(BJ), by up to 0.11 eV. The relaxed Mo(CO)⁻ is taken as the quartet in every method. The sextet of MoCp(CO) lies too close to its doublet to be sure of its spin. Its own record has more doubts.", "ωB97M-V": 3.26, "PBE0-D3(BJ)": 3.24, "r²SCAN-D4": 3.08, "B2GP-PLYP-D3(BJ)": 3.79, "CCSD(T)": 3.3}, {"member": "e⁻ + MoCp(CO)2 → Mo(CO)2⁻ + Cp", "ωB97M-V": 3.39, "PBE0-D3(BJ)": 3.04, "r²SCAN-D4": 2.82, "B2GP-PLYP-D3(BJ)": 3.27}, {"member": "e⁻ + MoCp(CO)3 → Mo(CO)3⁻ + Cp", "ωB97M-V": 2.97, "PBE0-D3(BJ)": 2.54, "r²SCAN-D4": 2.34, "B2GP-PLYP-D3(BJ)": 2.71}], "agreement": {"margin": 0.05, "all methods": {"on_each_member's_sign": {"agree": 4, "disagree": 0}, "on_each_pair's_order": {"agree": 5, "disagree": 1}}, "PBE0-D3(BJ) against ωB97M-V": {"on_each_member's_sign": {"agree": 4, "disagree": 0}, "on_each_pair's_order": {"agree": 5, "disagree": 1}, "mean_difference": -0.175, "mean_absolute_difference_as_percent_of_the_mean_size": 7.9, "mean_absolute_difference_in_changes_between_members_as_percent_of_their_mean_size": 37.1}, "r²SCAN-D4 against ωB97M-V": {"on_each_member's_sign": {"agree": 4, "disagree": 0}, "on_each_pair's_order": {"agree": 5, "disagree": 1}, "mean_difference": -0.343, "mean_absolute_difference_as_percent_of_the_mean_size": 12.2, "mean_absolute_difference_in_changes_between_members_as_percent_of_their_mean_size": 44.6}, "B2GP-PLYP-D3(BJ) against ωB97M-V": {"on_each_member's_sign": {"agree": 4, "disagree": 0}, "on_each_pair's_order": {"agree": 5, "disagree": 1}, "mean_difference": 0.0775, "mean_absolute_difference_as_percent_of_the_mean_size": 9.4, "mean_absolute_difference_in_changes_between_members_as_percent_of_their_mean_size": 51.2}, "CCSD(T) against ωB97M-V": {"on_each_member's_sign": {"agree": 2, "disagree": 0}, "on_each_pair's_order": {"agree": 1, "disagree": 0}, "mean_difference": -0.03, "mean_absolute_difference_as_percent_of_the_mean_size": 2.8, "mean_absolute_difference_in_changes_between_members_as_percent_of_their_mean_size": 9.3}}}]}